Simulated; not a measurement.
{"formula": "ZnCO3", "space_group": "R-3c", "property": "relaxed structure and ground state", "method": {"name": "optB88-vdW", "program": "VASP 6.6.1", "in_general": "The crystal is relaxed with density functional theory in VASP, a plane-wave PAW code, using optB88-vdW, a nonlocal van der Waals functional, with spin. DFT starts from a learned potential's guess (PET-MAD or PET-OMat) where that lies near the starting structure, and from the starting structure too where the guess goes far. A few collinear magnetic orders are tried wherever a moment survives, and the relaxation keeps the starting symmetry unless such an order lowers it. All this is at 0 K, for perfectly ordered crystals, without zero-point energy, spin–orbit coupling or a Hubbard U. VASP gives the energies, forces and stresses, and our own optimiser moves the atoms and the cell, with the stress corrected for the finite cutoff."}, "structure": {"cell": {"a": 4.694, "c": 15.017}, "sites": [["Zn", "6b", 0, 0, 0], ["C", "6a", 0, 0, 0.25], ["O", "18e", 0.2759, 0, 0.25]], "relaxed_in": "optB88-vdW", "starting_structure": "a measured one from the Crystallography Open Database", "before_relaxation": {"space_group": "R-3c", "cell": {"a": 4.653, "c": 15.025}, "sites": [["Zn", "6b", 0, 0, 0], ["C", "6a", 0, 0, 0.25], ["O", "18e", 0.2764, 0, 0.25]]}}, "values": {"volume_Å3_per_atom": 9.55, "density_g_per_cm3": 4.36, "formation_energy_eV_per_atom": -1.572, "band_gap_eV": 3.7, "least_direct_gap_eV": 4.64, "magnetic_order": "none"}, "measured": ["Measured at an unlisted temperature: a = 4.653 Å and c = 15.025 Å (American Mineralogist 46, 1283, 1961; COD 9000099). The relaxed volume is 1.7% larger. In the measured cell, the relaxed fractional coordinates put every atom within 0.01 Å of its measured place."], "notes_on_the_results": {"notes": ["Relaxed ZnCO₃: space group R-3c, 10 atoms in the primitive cell, 9.55 Å³ per atom, 4.36 g/cm³", "Neighbours: Zn has 6 O at 2.12 Å [ZnO₆ octahedron]. C has 3 O at 1.30 Å. O has 1 C at 1.30 Å and 2 Zn at 2.12 Å. The shortest Zn–Zn distance is 3.69 Å.", "Formation energy: −1.572 eV per atom, from hcp Zn (space group P6_3/mmc), graphite (space group P6_3/mmc) and O₂ molecules.", "Magnetism: no moments survive from a start with parallel spins.", "Band gap (optB88-vdW): 3.70 eV, indirect, from the zone-boundary point k = (0, 0.5, 1) to a point near k = (0, 0, 1). The least direct gap is 4.64 eV, at a point near k = (0, 0, 0.58). Here k is in the reciprocal axes of the conventional cell."]}, "run_times": {"this_calculation": ["VASP, optB88-vdW single point, 2 runs (10 atoms): 14 s (4×4×4 k-mesh, spin-polarised, light settings) and 40 s (200 k-points) on 16 vCPUs.", "The learned potential PET-OMat, finite-difference Hessian to precondition DFT's relaxation (10 atoms): 16 s on 4 vCPUs (AMD EPYC).", "VASP, optB88-vdW relaxation (10 atoms, 4×4×4 k-mesh, 3 steps): 57 s on 16 vCPUs (Intel Xeon).", "VASP, optB88-vdW single point with band energies (10 atoms, 108 k-points, bands at 138 k-points): 65 s on 16 vCPUs (AMD EPYC).", "Together these used 48 vCPU-minutes."]}}